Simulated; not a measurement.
{"formula": "Ba2RuIr3O12", "space_group": "Cm", "property": "electric field gradients and quadrupole couplings", "method": {"name": "r²SCAN", "program": "dft", "known_error": "These runs use the DFT code's usual PAW data, as the ground state did."}, "notes": ["The gradients are for atoms at rest. Vzz is the tensor's principal value of largest size. A coupling is the size of eQVzz/h, for the isotope's tabulated quadrupole moment Q (Stone, IAEA, INDC(NDS)-0833, 2021). A site's number counts its element's sites in the structure's order.", "Spin–orbit coupling is left out, which can move the gradients at and beside Ir. In our tests it moved some heavy elements' by next to nothing, and Bi's in Bi₂Se₃ by over half.", "The gradients are those of the magnetic state, whose order, uneven filling of the orbitals or slight distortion can give a site a gradient or an asymmetry that the structure's symmetry forbids. Where it makes a site's atoms differ, the largest is given. An NQR line leaves out the hyperfine field of that order, which would split it.", "The remaining notes are on the crystal's structure and ground state.", "Without a U, r²SCAN can turn an insulating oxide or halide with moments into a metal.", "The magnetic orders were compared without spin–orbit coupling, which is strong on Ru and Ir, and can change which is lowest.", "r²SCAN can give a metal moments that are too large, or that the real one lacks, and can choose the wrong order."], "caution": "Some of these results are doubtful; see the notes after them.", "structure": {"cell": {"a": 12.342, "b": 7.058, "c": 7.116, "beta": 125.01}, "sites": [["Ba", "2a", 0, 0, 0], ["Ba", "2a", 0.246, 0, 0.7615], ["Ru", "2a", 0.579, 0, 0.7693], ["Ir", "2a", 0.5805, 0, 0.2739], ["Ir", "4b", 0.3298, 0.2529, 0.2772], ["O", "2a", 0.2548, 0, 0.1774], ["O", "2a", 0.5045, 0, 0.9489], ["O", "2a", 0.6469, 0, 0.5878], ["O", "2a", 0.9039, 0, 0.3703], ["O", "4b", 0.197, 0.285, 0.3395], ["O", "4b", 0.2051, 0.3046, 0.9529], ["O", "4b", 0.4493, 0.2043, 0.182], ["O", "4b", 0.4555, 0.1966, 0.596]], "relaxed_in": "r²SCAN", "starting_structure": "a calculated one from the Alexandria database"}, "values": {"sites": {"Ba1": {"Vzz_1e21_V_per_m2": 8.24, "asymmetry": 0.19, "isotope": "137Ba", "quadrupole_coupling_size_MHz": 47.0, "highest_NQR_line_MHz": 23.7}, "Ba2": {"Vzz_1e21_V_per_m2": -1.65, "asymmetry": 0.46, "isotope": "137Ba", "quadrupole_coupling_size_MHz": 9.43, "highest_NQR_line_MHz": 4.88}, "Ru": {"Vzz_1e21_V_per_m2": 2.38, "asymmetry": 0.08, "isotope": "101Ru", "quadrupole_coupling_size_MHz": 26.5, "highest_NQR_line_MHz": 7.94}, "Ir1": {"Vzz_1e21_V_per_m2": -23.3, "asymmetry": 0.62, "Vzz_axis": "at 56° to its shortest bond (to O)", "isotope": "191Ir", "quadrupole_coupling_size_MHz": 460, "highest_NQR_line_MHz": 244}, "Ir2": {"Vzz_1e21_V_per_m2": -26.9, "asymmetry": 0.53, "Vzz_axis": "at 53° to its shortest bond (to O)", "isotope": "191Ir", "quadrupole_coupling_size_MHz": 530, "highest_NQR_line_MHz": 277}, "O1": {"Vzz_1e21_V_per_m2": 7.92, "asymmetry": 0.1, "isotope": "17O", "quadrupole_coupling_size_MHz": 4.9, "highest_NQR_line_MHz": 1.47}, "O2": {"Vzz_1e21_V_per_m2": 8.35, "asymmetry": 0.35, "isotope": "17O", "quadrupole_coupling_size_MHz": 5.17, "highest_NQR_line_MHz": 1.52}, "O3": {"Vzz_1e21_V_per_m2": 6.62, "asymmetry": 0.02, "isotope": "17O", "quadrupole_coupling_size_MHz": 4.1, "highest_NQR_line_MHz": 1.23}, "O4": {"Vzz_1e21_V_per_m2": -6.75, "asymmetry": 0.95, "isotope": "17O", "quadrupole_coupling_size_MHz": 4.18, "highest_NQR_line_MHz": 1.12}, "O5": {"Vzz_1e21_V_per_m2": 8.49, "asymmetry": 0.22, "isotope": "17O", "quadrupole_coupling_size_MHz": 5.26, "highest_NQR_line_MHz": 1.56}, "O6": {"Vzz_1e21_V_per_m2": 7.59, "asymmetry": 0.03, "isotope": "17O", "quadrupole_coupling_size_MHz": 4.7, "highest_NQR_line_MHz": 1.41}, "O7": {"Vzz_1e21_V_per_m2": 9.12, "asymmetry": 0.33, "isotope": "17O", "quadrupole_coupling_size_MHz": 5.64, "highest_NQR_line_MHz": 1.66}, "O8": {"Vzz_1e21_V_per_m2": 7.0, "asymmetry": 0.34, "isotope": "17O", "quadrupole_coupling_size_MHz": 4.34, "highest_NQR_line_MHz": 1.27}}}, "ground_state": {"method": "r²SCAN", "program": "dft", "energy_above_hull_meV_per_atom": 54, "magnetic_order": "antiferromagnetic"}, "notes_on_the_results": {"notes": ["By Löwdin's projections in the DFT code, Ir1's d orbitals hold 6.76 electrons, and dxy + dx²−y² − (dxz + dyz)/2 − dz² is −0.44, with z along the axis of Vzz; Ir2's d orbitals hold 6.77 electrons, and dxy + dx²−y² − (dxz + dyz)/2 − dz² is −0.44, with z along the axis of Vzz. These counts move charge from anions to cations, so they compare only between sites with like neighbours, and to about 0.03 electron. A positive imbalance makes Vzz more positive, but uneven p orbitals, which aren't counted, often outweigh it.", "The gradient at Ir1 and Ir2 is less sure than the known error says.", "At Ba1, Ba2, Ru, O1, O2, O3, O4, O5, O6, O7 and O8, a coarser mesh of k-points may change the gradient by up to a quarter, or by 0.04 × 10²¹ V/m² where it is small.", "The gradient at Ir or Ru depends on how its open d shell is filled, which spin–orbit coupling, left out here, can change. In our tests on four salts of Fe with nearly degenerate d orbitals, the splittings were mostly 1.6 to 3 times too large.", "Where the asymmetry is near 1, Vzz's sign and axis say little.", "The remaining notes are on the crystal's structure and ground state.", "The crystal's relaxation began in space group R-3m with 18 atoms in the primitive cell, and didn't keep that symmetry.", "Against the structure on which the magnetic orders were first compared, the lowest one's relaxation strains the crystal by up to 1.4% and shifts atoms by up to 0.73 Å.", "We don't give the band gap with spin–orbit coupling, which is in doubt."]}, "run_times": {"this_property": ["r²SCAN single point with electric field gradients (36 atoms, 240 k-points, spin-polarised): 9.4 min on 16 vCPUs (Intel Xeon).", "r²SCAN single point with electric field gradients on a coarser k-mesh as a check (36 atoms, 108 k-points, spin-polarised): 4.0 min on 16 vCPUs (Intel Xeon).", "r²SCAN single point (36 atoms, 256 k-points, spin-polarised): 4.8 min on 16 vCPUs (AMD EPYC).", "Together these used 4.9 vCPU-hours."]}}